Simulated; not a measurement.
{"formula": "Bi2Fe4O9", "space_group": "Pbam", "property": "relaxed structure and ground state", "method": {"name": "RPBE", "program": "dft", "in_general": "The crystal is relaxed with density functional theory in a plane-wave PAW code, using RPBE, a GGA functional, with spin. DFT starts from a learned potential's guess (PET-MAD or PET-OMat) where that lies near the starting structure, and from the starting structure too where the guess goes far. A few collinear magnetic orders are tried wherever a moment survives, and the relaxation keeps the starting symmetry unless such an order lowers it. All this is at 0 K, for perfectly ordered crystals, without zero-point energy, spin–orbit coupling, a Hubbard U or long-range dispersion forces.", "caveats": ["Spin–orbit coupling, which is left out, may narrow or close this gap. In our tests on 266 insulators with bismuth, pooled over methods from PBE and r²SCAN to hybrids and G₀W₀, it took 0.45 eV off the gap in the median, and up to 1.7."]}, "caution": "Some of these results are doubtful; see the notes after them.", "structure": {"cell": {"a": 8.198, "b": 8.703, "c": 6.136}, "sites": [["Bi", "4g", 0.1929, 0.313, 0], ["Fe", "4e", 0, 0, 0.2633], ["Fe", "4h", 0.1465, 0.656, 0.5], ["O", "2d", 0, 0.5, 0.5], ["O", "4g", 0.1512, 0.0607, 0], ["O", "4h", 0.1419, 0.082, 0.5], ["O", "8i", 0.1199, 0.7868, 0.2468]], "relaxed_in": "RPBE", "starting_structure": "a measured one from the Crystallography Open Database", "before_relaxation": {"space_group": "Pbam", "cell": {"a": 7.905, "b": 8.428, "c": 6.005}, "sites": [["Bi", "4g", 0.1761, 0.3285, 0], ["Fe", "4e", 0, 0, 0.257], ["Fe", "4h", 0.149, 0.666, 0.5], ["O", "2d", 0, 0.5, 0.5], ["O", "4g", 0.143, 0.085, 0], ["O", "4h", 0.137, 0.082, 0.5], ["O", "8i", 0.127, 0.802, 0.243]]}}, "values": {"volume_Å3_per_atom": 14.59, "density_g_per_cm3": 5.96, "formation_energy_eV_per_atom": -1.16, "band_gap_eV": 0.89, "least_direct_gap_eV": 0.91, "magnetic_order": "antiferromagnetic", "net_spin_moment_μB_per_formula_unit": 0.0, "largest_atomic_spin_moment_μB": 3.63}, "measured": ["Measured at an unlisted temperature: a = 7.905 Å, b = 8.428 Å and c = 6.005 Å (Niizeki and Wachi, Zeitschrift für Kristallographie 127, 173, 1968; COD 9008148). The relaxed volume is 9.4% larger. In the measured cell, the relaxed fractional coordinates put every atom within 0.22 Å of its measured place."], "notes_on_the_results": {"notes": ["Relaxed Bi₂Fe₄O₉: space group Pbam, 30 atoms in the primitive cell, 14.59 Å³ per atom, 5.96 g/cm³", "Neighbours: Bi has 4 O (2 at 2.17, 1 at 2.22 and 1 at 2.51 Å) [BiO₄, all to one side, with angles of 74, 89, 90 and 158°]. Fe1 has 6 O (2 at 1.99 and 4 at 2.10 Å) [FeO₆ octahedron, angles 80 to 97°]. Fe2 has 4 O (1 at 1.81, 1 at 1.85 and 2 at 1.94 Å) [FeO₄ tetrahedron]. O1 has 2 Fe at 1.81 Å (180° apart). O2 has 2 Fe at 2.10 Å and 2 Bi at 2.22 and 2.51 Å. O3 has 3 Fe (1 at 1.85 and 2 at 1.99 Å). O4 has 2 Fe at 1.94 and 2.10 Å and 1 Bi at 2.17 Å. The shortest Fe–Fe distance is 2.90 Å and Bi–Fe 3.41 Å.", "DFT ends in this structure both from the starting structure and from a learned potential's guess.", "Formation energy: −1.160 eV per atom, from rhombohedral Bi (space group R-3m), ferromagnetic bcc Fe (space group Im-3m) and O₂ molecules.", "Magnetism: antiferromagnetic, with no net moment. Spins are parallel out to 2.90 Å, and opposed in all of the Fe1–Fe1 pairs at 3.23 Å and in all of the Fe1–Fe2 pairs at 3.51 Å. The pairs that O bridges at over 140° are Fe–O–Fe at 3.63 Å (180°), all opposed. The moments within atomic spheres, whose radii are about 0.4 of each atom's shortest bond and so grow with it, are Fe1 ±3.63; Fe2 ±3.31 and ±3.22; O3 ±0.07; O4 ±0.17 and 0.00 μB.", "This is the lowest state found from 46 collinear starts. On the structure relaxed from parallel spins, rougher runs with fewer k-points give the states these energies in meV per Fe, by the share of pairs that are opposed: this order (none of Fe1–Fe1 at 2.99 Å, all at 3.19 Å, half of Fe1–Fe2 at 3.52 Å, all at 3.59 Å, all of Fe2–Fe2 at 3.73 Å and half at 4.44 Å), −351; none of Fe1–Fe1 at 2.99 Å, all at 3.19 Å, all of Fe1–Fe2 at 3.52 Å, all at 3.59 Å, none of Fe2–Fe2 at 3.73 Å and none at 4.44 Å, −305; none of Fe1–Fe1 at 2.99 Å, none at 3.19 Å, all of Fe1–Fe2 at 3.52 Å, all at 3.59 Å, none of Fe2–Fe2 at 3.73 Å and none at 4.44 Å, −292; parallel, 0. With each relaxed and with the full k-points, this state lies 394 meV per Fe below parallel spins. The list leaves out further states, from −285 up. In the list, the state at 0 is a metal.", "By our own fit to the orders' energies, the couplings compete. So a non-collinear order, which this search leaves out, may be lower on the undistorted crystal, although this order's distortion can make up for that.", "This order shifts atoms by up to 0.07 Å, which is averaged out in the structure above. Before that averaging, Fe1 has 6 O at 1.99 to 2.18 Å.", "Band gap (RPBE): 0.89 eV, indirect. The least direct gap is 0.91 eV. That is in the zone of the magnetic cell, which is twice as large as the crystal's primitive cell and folds its bands. Spin–orbit coupling, which is left out, may narrow or close this gap. In our tests on 266 insulators with bismuth, pooled over methods from PBE and r²SCAN to hybrids and G₀W₀, it took 0.45 eV off the gap in the median, and up to 1.7."], "on_the_method": {"caveats": ["By our own fit to the orders' energies, the couplings compete. So a non-collinear order, which this search leaves out, may be lower on the undistorted crystal, although this order's distortion can make up for that."]}}, "run_times": {"this_calculation": ["The learned potential PET-OMat, first guess at the structure, which DFT may not use (30 atoms): 10 s on 4 vCPUs (AMD EPYC).", "RPBE single point, 26 runs (30 atoms): from 17 s (54 k-points, light settings) to 66 s (54 k-points, spin-polarised, light settings) on 4 vCPUs, summing to 18 min.", "RPBE single point, 104 runs (spin-polarised): from 7 s (30 atoms, 54 k-points, light settings) to 1.9 min (60 atoms, 54 k-points) on 16 vCPUs, summing to 37 min.", "RPBE relaxation, 12 runs (spin-polarised): from 19 s (30 atoms, 54 k-points, 7 steps) to 2.1 min (60 atoms, 3×3×3 k-mesh, 8 steps) on 16 vCPUs, summing to 13 min.", "RPBE single point with band energies, 2 runs (60 atoms, 54 k-points, spin-polarised): 2.2 min (bands at 57 k-points) and 2.3 min (bands at 12 k-points) on 16 vCPUs.", "Together these used 16 vCPU-hours."]}}